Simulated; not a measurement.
{"subject": "Diffusion of one Nb adatom on bare TaC(100)", "series": ["Adatoms on bare TaC(100), in which the adatom changes", "Nb adatoms on bare faces of compounds and semiconductors, in which the substrate changes"], "substrate": "The cell has Ta₃₆C₃₆ and one adatom, in 9.45 × 9.45 Å at 90°, and is 22.2 Å high. The slab was cut from the bulk crystal, with 4 atomic layers. The lowest 2 are held at the bulk's places. Its lattice constants are r²SCAN+rVV10's. The clean slab was relaxed in each semilocal method, also from one random shake, which found nothing lower by over 0.02 eV.", "method": {"r²SCAN+rVV10": "Plane-wave PAW in the DFT code, with a cutoff of 450 eV (the middle of a smooth one), 4 × 4 k-points shifted off Γ, Gaussian smearing of 0.15 eV extrapolated to zero, and a dipole correction. Sites and saddles were run without spin, unless a test of each found a lower magnetic state. Each site and saddle is converged to 0.03 eV/Å on DFT's own forces, and each saddle's DFT curvature along its path is negative or nearly zero, unless a doubt says otherwise. Forces had an SCF tolerance of 1e-6 eV an atom, which is looser than the default. Each energy had the default, and the program's search for lower electronic states.", "rev-vdW-DF2": "Converged in the same way in the same cell, with a cutoff of 420 eV. Its points began at r²SCAN+rVV10's, and it had no search of its own for other sites or paths.", "RPBE": "Converged in the same way in the same cell, with a cutoff of 420 eV. Its points began at r²SCAN+rVV10's, and it had no search of its own for other sites or paths.", "search": "The learned potential PET-MAD-S v1.6.0, corrected to this case's 15 r²SCAN+rVV10 points, proposed the structures. From 6 unlike places it found 2 sites and traced 2 paths between sites. Exchange with the surface's atoms isn't covered. Every energy here is DFT's, but which sites a saddle joins, and the stability of each point in other directions, rest on that corrected potential.", "left_out": "The energies have no zero-point or thermal part, and no spin–orbit coupling. The cell is neutral, and the surface has no defects but those named."}, "known_errors": ["Against 87 measured barriers on flat faces, mostly of metals, r²SCAN+rVV10's median error is 26% (0.08 eV), more often too high than too low, which misses our mark of 20%. Between cases that share an adatom or a substrate and differ by over 0.1 eV, it has the right order in 169 of 186 pairs, with a mean error of 47% of the mean difference. The measurements have errors too, and those of different laboratories sometimes differ severalfold. Only 9 of them aren't on metals (Ge(001), Si(001), TiO2(110), graphene), and there the median error is 31% (0.09 eV), or 26% in PBEsol.", "Against 26 measured adsorption energies of metal atoms, nearly all on metals, r²SCAN+rVV10's median error is 26% (0.53 eV; always guessing the measured median gives 15%), and it binds too strongly in 21. That misses our mark of 10%.", "A harder search from other starts, begun on another potential, was made for 19 random cases of this sort (4 slower ones, on the less symmetric faces above all, had not ended, and may do worse). It changed 1 of 18 barriers by over 0.03 eV (+0.12 eV), and 3 more had a value in only one of the searches. Rearranged structures are only met by chance, and it met one over 0.1 eV below the usual search's lowest in 4 of those cases. In one its lowest site was 0.1 eV (3%) lower.", "Thicker or wider slabs of this sort weren't tried with an adatom."], "meanings": "An adsorption energy is from the clean slab and the free atom, and is negative where the atom binds. A barrier for hopping is the highest saddle on the lowest route that was found from the adatom's lowest site to a copy of it, less that site's energy. A structure counts as rearranged, and not as a site, if an atom of the slab has left its place, or if the adatom lies over 2 Å below where it would touch the slab from above (by covalent radii).", "energies_eV": {"barrier for hopping, in the easiest direction": {"r²SCAN+rVV10": 0.291, "rev-vdW-DF2": 0.176, "RPBE": 0.214}, "adsorption energy": {"r²SCAN+rVV10": -4.258, "rev-vdW-DF2": -4.848, "RPBE": -3.926}}, "agreement_between_methods": ["The barrier for hopping spans 0.115 eV among these 3 methods, or 51% of their mean size.", "The adsorption energy spans 0.922 eV among these 3 methods, or 21% of their mean size.", "They agree on the sign of each energy that more than one of them gives."], "rates_per_second": {"about": "At 25, 100, 250 and 400 °C, for crossing one copy of that saddle from the site that its barrier counts from, by transition-state theory with no tunnelling or recrossing. Every method takes r²SCAN+rVV10's prefactors, which treat the adatom alone, on a held slab, as a quantum harmonic oscillator. The prefactors haven't been checked against measurements, and an error of 0.1 eV in a barrier changes a rate 49-fold at 25 °C and 5.6-fold at 400 °C.", "hopping, in the easiest direction": {"prefactor": "1.7e12, 1.7e12, 1.7e12, 1.7e12 (from vibrations of 2.5, 2.5 and 8.2 THz at the site, and 3.8 and 7.9 THz across the saddle)", "r²SCAN+rVV10": "2.0e7, 2.0e8, 2.6e9, 1.1e10", "rev-vdW-DF2": "1.8e9, 7.0e9, 3.4e10, 8.0e10", "RPBE": "4.0e8, 2.1e9, 1.4e10, 4.2e10", "fastest_over_slowest": "88, 36, 13, 7.3"}}, "routes_in_r²SCAN+rVV10": {"barrier for hopping, in the easiest direction": "Routes of this height span the whole plane. On the corrected potential one of them has 2 moves, of 1.6 and 1.6 Å, and advances by (0.0, 3.1) Å."}, "sites_and_saddles_in_r²SCAN+rVV10": {"lowest site": {"nearest_neighbours_A": "1 C at 1.93, 2 Ta at 2.98, 2 Ta at 2.99", "height_over_the_clean_slab's_outermost_atom_A": 1.83, "most_displaced_atom_of_the_slab": "Ta, by 0.13 Å", "adatom's_Bader_charge_e": 0.4, "adatom's_Hirshfeld_moment_muB": 0.0, "change_in_the_work_function_eV": -0.56, "atoms_around_the_adatom_A": "Nb 0.00 0.00 0.00; C -0.01 0.00 -1.93; Ta 1.61 1.61 -1.92; Ta 1.61 -1.61 -1.92; Ta -1.62 1.61 -1.93; Ta -1.62 -1.61 -1.93; C 3.16 0.00 -1.83; C -0.01 3.17 -1.84; C -0.01 -3.17 -1.84; C -3.18 0.00 -1.84; Ta -0.01 0.00 -4.02"}, "saddle of the hop": {"energy_over_the_lowest_site_eV": 0.291, "nearest_neighbours_A": "1 C at 1.98, 2 Ta at 2.67", "height_over_the_clean_slab's_outermost_atom_A": 1.81, "most_displaced_atom_of_the_slab": "Ta, by 0.14 Å", "adatom's_Bader_charge_e": 0.51, "adatom's_Hirshfeld_moment_muB": 0.0, "change_in_the_work_function_eV": -0.44, "adatom's_rough_share_of_the_motion_along_the_path": 0.84, "atoms_around_the_adatom_A": "Nb 0.00 0.00 0.00; C 0.85 0.00 -1.79; Ta -0.74 1.69 -1.93; Ta -0.74 -1.69 -1.93; C -2.25 0.00 -1.72; Ta 2.49 1.61 -1.93; Ta 2.49 -1.61 -1.93; C 0.88 3.18 -1.82; C 0.88 -3.18 -1.82; Ta 0.84 0.00 -3.99"}, "other site 1": {"energy_over_the_lowest_site_eV": 0.114, "nearest_neighbours_A": "2 C at 2.16, 2 Ta at 2.57", "height_over_the_clean_slab's_outermost_atom_A": 1.73, "most_displaced_atom_of_the_slab": "C, by 0.18 Å", "adatom's_Bader_charge_e": 0.66, "adatom's_Hirshfeld_moment_muB": 0.0, "change_in_the_work_function_eV": -0.52, "atoms_around_the_adatom_A": "Nb 0.00 0.00 0.00; C -1.49 0.00 -1.57; C 1.49 0.00 -1.57; Ta 0.00 1.74 -1.89; Ta 0.00 -1.74 -1.89; C -1.59 3.19 -1.75; C -1.59 -3.19 -1.75; C 1.59 3.19 -1.75; C 1.59 -3.19 -1.75; Ta -3.17 -1.59 -1.87; Ta -3.17 1.59 -1.87; Ta 3.17 1.59 -1.87; Ta 3.17 -1.59 -1.87"}}, "clean_surface": {"work_function_eV": {"r²SCAN+rVV10": 3.59, "rev-vdW-DF2": 3.88, "RPBE": 3.41}, "top_layer's_d_band_centre_from_the_Fermi_level_eV": {"r²SCAN+rVV10": {"Ta": 0.7}}}, "free_atom": {"moment_muB": {"r²SCAN+rVV10": 5.0, "rev-vdW-DF2": 5.0, "RPBE": 5.0}, "has_fractional_occupations_in": ["rev-vdW-DF2"]}, "run_times": ["r²SCAN+rVV10 relaxation of a clean slab (72 atoms): 499 s on 16 vCPUs (AMD EPYC).", "search for sites and paths on the learned potential PET-MAD-S v1.6.0 (73 atoms): 44 s on 8 vCPUs (AMD EPYC).", "r²SCAN+rVV10 single points that steer the search in the DFT code, 3 runs (73 atoms): 11 to 29 s each on one H100.", "search for sites and paths on the learned potential PET-MAD-S v1.6.0, corrected to the DFT points so far, 3 runs (73 atoms): 78 to 168 s each on 8 vCPUs (AMD EPYC, Intel Xeon).", "r²SCAN+rVV10 points that settle a minimum, and its search for lower states, in the DFT code, 2 runs (73 atoms): 49 to 91 s each on one H100.", "r²SCAN+rVV10 points that settle a saddle, and its search for lower states, in the DFT code (73 atoms): 59 s on one H100.", "r²SCAN+rVV10 single point of a clean slab, with the search for lower states, in the DFT code (72 atoms): 606 s on 16 vCPUs (Intel Xeon).", "r²SCAN+rVV10 states of a free atom in the DFT code (1 atoms): 89 s on 8 vCPUs (AMD EPYC).", "r²SCAN+rVV10 single points for the adatom's vibrations in the DFT code, 2 runs (73 atoms): 30 to 41 s each on one H100.", "rev-vdW-DF2 relaxation of a clean slab, 2 runs (72 atoms): 44 to 298 s each on 16 vCPUs (AMD EPYC).", "rev-vdW-DF2 single point of a clean slab, with the search for lower states, in the DFT code (72 atoms): 289 s on 16 vCPUs (AMD EPYC).", "rev-vdW-DF2 states of a free atom in the DFT code (1 atoms): 267 s on 8 vCPUs (AMD EPYC).", "rev-vdW-DF2 points that settle a minimum, and its search for lower states, in the DFT code, 2 runs (73 atoms): 33 to 52 s each on one H100.", "rev-vdW-DF2 points that settle a saddle, and its search for lower states, in the DFT code (73 atoms): 46 s on one H100.", "RPBE relaxation of a clean slab, 2 runs (72 atoms): 25 to 300 s each on 16 vCPUs (AMD EPYC).", "RPBE single point of a clean slab, with the search for lower states, in the DFT code (72 atoms): 260 s on 16 vCPUs (AMD EPYC).", "RPBE states of a free atom in the DFT code (1 atoms): 17 s on 8 vCPUs (AMD EPYC).", "RPBE points that settle a minimum, and its search for lower states, in the DFT code, 2 runs (73 atoms): 29 to 33 s each on one H100.", "RPBE points that settle a saddle, and its search for lower states, in the DFT code (73 atoms): 40 s on one H100."]}